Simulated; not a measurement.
{"material": "P6/mmm TaB₂(0001) on P2₁2₁2 Pd₇Se₄(110)", "family": "joints between two conductors", "design": {"substrate": "Pd7Se4", "film": "TaB2", "fit": 1}, "method": "One abrupt interface between two stoichiometric slabs in vacuum, at 0 K, with the film strained to the substrate. Indices are on the axes of each space group's standard setting. Each crystal was relaxed beforehand in r²SCAN+rVV10 in VASP. The learned potential PET-MAD ranked its faces and endings, and with D3 chose the arrangement, and but for magnetic metals and some other magnets set the film's thinning and inner displacements and each slab's far face, which DFT holds as they are. r²SCAN+rVV10 in our DFT code (PAW, 480 eV, dipole correction) relaxed up to 6 Å on each side of the interface, and the same atoms of each slab alone, for up to three pairs of endings. The values are those of the pair with the highest work of separation less the cost of its two cuts, which is the potential's less what the bare slabs gain in DFT.", "check_against_measurements": {"summary": "The works were compared with published values for 30 pairs. The 6 pairs of solid elements, whose values rest on estimated surface energies, were 0.27 J/m² off (root mean square), but the 24 of a metal on a carbide, nitride or boride, mostly measured as liquid drops and then raised by 28% (the median by which the solid metals' calculated surface energies exceed their liquids' measured surface tensions), were 1.3 J/m² too high on average, and their differences hardly beat predicting none (1.15 against 1.26 J/m²). The work functions of 41 faces, nearly all of elements, were 0.31 eV off, and 0.11 eV too low on average. Works between other compounds, and the distance, are unchecked. About a fifth of the library was added after this comparison: most of its magnets, ordered alloys and semimetals, every crystal of over 24 atoms, and those with Pr, Nd or a noble gas.", "properties": {"work of separation": {"bar": "missed, with an error in a change of 1.18 J/m², against a bar of 0.45 and 1.44 for predicting no change", "least_change_taken_as_resolved": "1.45 J/m²"}, "contact potential": {"bar": "missed, with an error in a change of 0.41 eV, against a bar of 0.30 and 0.82 for predicting no change", "least_change_taken_as_resolved": "0.45 eV"}}}, "warnings": ["Nothing tests how far the two crystals would react in time, or whether this interface could be grown. Other faces, endings or oxygen contents can give very different values."], "caution": "Some of these results are doubtful; see the notes after them.", "substrate": {"formula": "Pd7Se4", "space_group": "P2_12_12", "lattice_lengths_A": [6.988, 10.298, 5.315], "face": "(110)", "cells_in_the_ending": 1, "outer_planes_before_relaxing": "Pd, Pd at 0.4 Å, PdSe at 0.9 Å, Pd₂Se₂ at 1.5 Å (the cut goes through a plane of Pd₂, and leaves it partly filled, with Pd)", "on_the_relaxed_bare_face": "each element's outermost atom lies at a depth of 0.0 Å for Se and 0.7 Å for Pd", "bare_work_function_eV": 5.32}, "film": {"formula": "TaB2", "space_group": "P6/mmm", "lattice_lengths_A": [3.082, 3.082, 3.31], "face": "(0001)", "cells_in_the_ending": 1, "outer_planes_before_relaxing": "Ta, B₂ at 1.7 Å", "on_the_relaxed_bare_face": "each element's outermost atom lies at a depth of 0.0 Å for Ta and 1.5 Å for B", "note": "The lattice lengths are the unstrained crystal's, and the bare levels the strained film's.", "bare_work_function_eV": 4.91}, "fit": "8 cells of TaB₂(0001) on 1 of Pd₇Se₄(110), with [1-100] along [001], in 66.1 Å² and 140 atoms; the film is strained by +0.9% and −0.4% in the plane and +0.0% along its normal", "values": {"work_of_separation_J_per_m2": 3.88, "shortest_distance_across_A": 2.52, "contact_potential_eV": -0.41}, "standard_errors": {"work_of_separation_J_per_m2": 0.03, "contact_potential_eV": 0.08, "shortest_distance_across_A": 0.02}, "definitions": {"work_of_separation_J_per_m2": "The energy to part the interface into two relaxed slabs, with the film still strained.", "shortest_distance_across_A": "The shortest distance between an atom of the substrate and one of the film.", "contact_potential_eV": "The film's work function less the substrate's, on the bare faces that join.", "standard_errors": "Rough allowances for tied endings, a field in a slab, charge in r²SCAN's bands or a semimetal's gap on the k-mesh. They aren't statistical, and leave out the method's own error."}, "search": ["the learned potential PET-MAD, with D3's dispersion, relaxed 48 placings of 6 pairs of endings, and has a work of separation of 4.15 J/m² for this one", "Pd₇Se₄ ends, before relaxing and in one cell of its face, in Pd, Pd at 0.4 Å, PdSe at 0.9 Å, Pd₂Se₂ at 1.5 Å (the cut goes through a plane of Pd₂, and leaves it partly filled, with Pd)", "TaB₂ ends, before relaxing and in one cell of its face, in Ta, B₂ at 1.7 Å"], "other_endings": ["in the same DFT with Pd₇Se₄ ending in Pd, Pd at 0.5 Å, Pd₂Se₃ at 1.3 Å, Se at 1.6 Å (the cut goes through a plane of Pd₂, and leaves it partly filled, with Pd), which ranks 0.09 J/m² behind: contact potential −0.24 eV and work of separation 3.82 J/m², with a bare work function of 5.15 eV for Pd₇Se₄ and Ta–Se nearest across (its joined cell's furthest atom, of Pd, moved 1.84 Å; less sure, for a rearranged joined cell, a rearranged bare slab and a slab that may have changed form)", "in the same DFT with Pd₇Se₄ ending in Pd₂, Pd at 0.6 Å, Pd₂Se₃ at 1.3 Å, Se at 1.7 Å, which ranks 0.17 J/m² behind: contact potential −0.17 eV and work of separation 3.76 J/m², with a bare work function of 5.07 eV for Pd₇Se₄ and Ta–Se nearest across (its joined cell's furthest atom, of Pd, moved 1.37 Å; less sure, for a rearranged joined cell, a rearranged bare slab and a slab that may have changed form)", "another pair of endings ties with the first, in this ranking or in the potential's alone, so its values could have come first"], "bonding": "shortest distance across 2.52 Å (Ta–Se, the film's atom first); contacts within 1.17 times their covalent radii and 0.7 Å of both atoms' shortest: Ta–Se 13.6 per nm² at 2.52–2.75 Å, Ta–Pd 21.2 per nm² at 2.55–3.04 Å", "structure": {"cell_A": [[5.315, 0.0, 0.0], [0.0, 12.445, 0.0], [0.0, 0.0, 38.4]], "symbols": "Pd Pd Se Pd Pd Se Se Se Pd Pd Pd Pd Pd Se Pd Se Se Pd Se Pd Pd Pd Pd Pd Se Pd Pd Se Se Se Pd Pd Pd Pd Pd Se Pd Se Se Pd Se Pd Pd Pd B B Ta B B Ta B B Ta B B Ta B B Ta B B Ta B B Ta B B Ta B B Ta B B Ta B B Ta B B Ta B B Ta B B Ta B B Ta B B Ta B B Ta B B Ta B B Ta B B Ta B B Ta B B Ta B B Ta B B Ta B B Ta B B Ta B B Ta B B Ta B B Ta B B Ta B B Ta B B Ta", "substrate_atoms": 44, "positions_from_the_learned_potential_A": [[1.18, 9.79, 7.39], [2.68, 11.95, 7.86], [4.43, 5.32, 7.96], [4.36, 7.76, 8.37], [1.06, 1.61, 8.46], [1.89, 7.73, 8.38], [3.66, 1.73, 8.23], [4.39, 10.35, 8.39], [2.76, 3.93, 9.11], [0.82, 5.82, 9.6], [0.76, 11.49, 9.74], [2.7, 9.45, 10.06], [4.48, 1.21, 10.55], [1.01, 2.88, 10.59], [4.47, 4.26, 11.22], [2.65, 12.11, 11.16], [2.68, 5.88, 11.2], [4.48, 7.51, 11.21], [0.98, 8.98, 11.77], [4.49, 10.65, 11.82], [2.66, 2.35, 12.3], [0.86, 0.3, 12.67], [0.79, 5.85, 12.74], [2.62, 7.92, 13.21], [4.36, 1.44, 13.84], [4.42, 3.92, 14.16], [0.87, 10.2, 14.01], [1.68, 3.85, 14.14], [3.48, 10.29, 14.09], [4.41, 6.6, 14.25], [2.65, 0.1, 14.93], [0.68, 2.0, 15.61], [0.76, 7.76, 15.5], [2.69, 5.63, 15.59], [3.41, 8.56, 15.81], [0.58, 11.7, 15.95], [4.35, 0.56, 17.41], [1.83, 8.35, 17.73], [2.06, 1.97, 17.68], [4.52, 3.62, 17.44], [1.77, 5.12, 17.76], [4.48, 6.61, 17.51], [2.41, 11.06, 17.45], [4.93, 9.92, 17.55], [4.55, 3.57, 31.01], [3.66, 5.12, 31.01], [2.78, 3.57, 29.39], [4.55, 3.57, 27.75], [3.66, 5.13, 27.75], [2.78, 3.57, 26.12], [4.55, 3.57, 24.46], [3.66, 5.13, 24.46], [2.77, 3.56, 22.8], [4.54, 3.56, 21.18], [3.65, 5.12, 21.2], [2.79, 3.58, 19.6], [4.55, 6.68, 31.01], [3.66, 8.23, 31.01], [2.78, 6.68, 29.39], [4.55, 6.68, 27.75], [3.66, 8.24, 27.75], [2.78, 6.68, 26.12], [4.55, 6.68, 24.46], [3.66, 8.24, 24.46], [2.77, 6.68, 22.81], [4.53, 6.68, 21.2], [3.66, 8.23, 21.21], [2.77, 6.68, 19.62], [1.9, 5.12, 31.01], [1.01, 6.68, 31.01], [0.12, 5.12, 29.39], [1.89, 5.13, 27.75], [1.01, 6.68, 27.75], [0.12, 5.13, 26.12], [1.89, 5.13, 24.46], [1.01, 6.68, 24.46], [0.12, 5.12, 22.81], [1.88, 5.12, 21.17], [1.0, 6.67, 21.18], [0.07, 5.13, 19.64], [4.55, 9.79, 31.01], [3.66, 11.35, 31.01], [2.78, 9.79, 29.39], [4.55, 9.79, 27.75], [3.66, 11.35, 27.75], [2.78, 9.79, 26.12], [4.55, 9.79, 24.46], [3.66, 11.35, 24.46], [2.78, 9.79, 22.81], [4.57, 9.8, 21.19], [3.68, 11.35, 21.2], [2.82, 9.78, 19.67], [1.9, 8.24, 31.01], [1.01, 9.79, 31.01], [0.12, 8.23, 29.39], [1.89, 8.24, 27.75], [1.01, 9.79, 27.75], [0.12, 8.24, 26.12], [1.89, 8.24, 24.46], [1.01, 9.79, 24.46], [0.12, 8.24, 22.81], [1.89, 8.23, 21.19], [1.01, 9.8, 21.17], [0.09, 8.22, 19.66], [4.55, 0.46, 31.01], [3.66, 2.01, 31.01], [2.78, 0.46, 29.39], [4.55, 0.46, 27.75], [3.66, 2.01, 27.75], [2.78, 0.46, 26.12], [4.55, 0.46, 24.46], [3.66, 2.01, 24.46], [2.78, 0.46, 22.8], [4.56, 0.47, 21.18], [3.66, 2.01, 21.16], [2.79, 0.43, 19.63], [1.9, 11.35, 31.01], [1.01, 0.46, 31.01], [0.12, 11.35, 29.39], [1.89, 11.35, 27.75], [1.01, 0.46, 27.75], [0.12, 11.35, 26.12], [1.89, 11.35, 24.46], [1.01, 0.46, 24.46], [0.13, 11.35, 22.81], [1.9, 11.35, 21.19], [1.01, 0.47, 21.17], [0.13, 11.38, 19.62], [1.9, 2.01, 31.01], [1.01, 3.57, 31.01], [0.12, 2.01, 29.39], [1.89, 2.01, 27.75], [1.01, 3.57, 27.75], [0.12, 2.01, 26.12], [1.89, 2.01, 24.46], [1.01, 3.57, 24.46], [0.12, 2.01, 22.8], [1.89, 2.01, 21.15], [1.0, 3.57, 21.15], [0.13, 2.01, 19.57]], "relaxed_positions_A": [[1.18, 9.79, 7.39], [2.68, 11.95, 7.86], [4.43, 5.32, 7.96], [4.36, 7.76, 8.37], [1.06, 1.61, 8.46], [1.89, 7.73, 8.38], [3.66, 1.73, 8.23], [4.39, 10.35, 8.39], [2.76, 3.93, 9.11], [0.82, 5.82, 9.6], [0.76, 11.49, 9.74], [2.7, 9.45, 10.06], [4.48, 1.21, 10.55], [1.01, 2.88, 10.59], [4.47, 4.26, 11.22], [2.65, 12.11, 11.16], [2.68, 5.88, 11.2], [4.48, 7.51, 11.21], [0.98, 8.98, 11.77], [4.49, 10.65, 11.82], [2.66, 2.35, 12.3], [0.86, 0.3, 12.67], [0.79, 5.85, 12.74], [2.62, 7.9, 13.21], [4.37, 1.44, 13.8], [4.42, 3.91, 14.11], [0.81, 10.17, 14.03], [1.7, 3.88, 14.14], [3.42, 10.23, 14.12], [4.41, 6.58, 14.29], [2.65, 0.1, 14.89], [0.72, 2.01, 15.55], [0.88, 7.7, 15.47], [2.79, 5.55, 15.7], [3.53, 8.46, 15.87], [0.61, 11.72, 15.94], [4.4, 0.64, 17.42], [1.81, 8.43, 17.71], [2.03, 1.96, 17.71], [4.54, 3.55, 17.46], [1.69, 5.12, 17.78], [4.57, 6.54, 17.51], [2.5, 11.14, 17.46], [4.99, 9.98, 17.57], [4.53, 3.57, 31.05], [3.65, 5.13, 31.05], [2.76, 3.57, 29.42], [4.53, 3.57, 27.79], [3.65, 5.13, 27.79], [2.76, 3.57, 26.15], [4.53, 3.57, 24.5], [3.65, 5.13, 24.5], [2.76, 3.57, 22.85], [4.52, 3.56, 21.2], [3.63, 5.13, 21.22], [2.76, 3.59, 19.61], [4.53, 6.68, 31.05], [3.65, 8.24, 31.05], [2.76, 6.68, 29.42], [4.53, 6.68, 27.79], [3.65, 8.24, 27.79], [2.76, 6.69, 26.15], [4.53, 6.69, 24.5], [3.65, 8.24, 24.5], [2.76, 6.69, 22.86], [4.52, 6.68, 21.22], [3.64, 8.24, 21.22], [2.78, 6.68, 19.61], [1.88, 5.13, 31.05], [0.99, 6.68, 31.05], [0.1, 5.13, 29.42], [1.87, 5.13, 27.79], [0.99, 6.68, 27.79], [0.1, 5.13, 26.15], [1.87, 5.13, 24.5], [0.99, 6.69, 24.5], [0.1, 5.12, 22.85], [1.86, 5.13, 21.2], [0.98, 6.68, 21.19], [0.05, 5.12, 19.69], [4.53, 9.79, 31.05], [3.65, 11.35, 31.05], [2.76, 9.79, 29.42], [4.53, 9.8, 27.79], [3.65, 11.35, 27.79], [2.76, 9.8, 26.15], [4.53, 9.8, 24.5], [3.65, 11.35, 24.5], [2.76, 9.79, 22.85], [4.55, 9.81, 21.2], [3.66, 11.36, 21.21], [2.81, 9.79, 19.68], [1.88, 8.24, 31.05], [0.99, 9.79, 31.05], [0.1, 8.24, 29.42], [1.87, 8.24, 27.79], [0.99, 9.8, 27.79], [0.1, 8.24, 26.15], [1.87, 8.24, 24.5], [0.99, 9.8, 24.5], [0.11, 8.25, 22.85], [1.87, 8.24, 21.2], [1.0, 9.8, 21.18], [0.07, 8.23, 19.69], [4.53, 0.46, 31.05], [3.65, 2.01, 31.05], [2.76, 0.46, 29.42], [4.53, 0.46, 27.79], [3.65, 2.02, 27.79], [2.76, 0.46, 26.15], [4.53, 0.46, 24.5], [3.65, 2.02, 24.5], [2.76, 0.47, 22.85], [4.54, 0.47, 21.19], [3.64, 2.01, 21.18], [2.77, 0.44, 19.65], [1.88, 11.35, 31.05], [0.99, 0.46, 31.05], [0.1, 11.35, 29.42], [1.87, 11.35, 27.79], [0.99, 0.46, 27.79], [0.1, 11.35, 26.15], [1.87, 11.35, 24.5], [0.99, 0.46, 24.5], [0.11, 11.36, 22.85], [1.89, 11.35, 21.19], [1.0, 0.47, 21.21], [0.1, 11.4, 19.66], [1.88, 2.02, 31.05], [0.99, 3.57, 31.05], [0.1, 2.01, 29.42], [1.87, 2.02, 27.79], [0.99, 3.57, 27.79], [0.1, 2.02, 26.15], [1.87, 2.02, 24.5], [0.99, 3.57, 24.5], [0.1, 2.02, 22.85], [1.87, 2.02, 21.18], [0.98, 3.57, 21.19], [0.1, 2.01, 19.62]], "largest_force_eV_per_A": 0.033}, "notes_on_the_results": {"warnings": ["The joined cell has rearranged, moving an atom of Pd in Pd₇Se₄ by 1.9 Å, and another search could end elsewhere.", "Alone, the slab of Pd₇Se₄ has rearranged, moving an atom of Pd by 1.6 Å, much as in the joined cell. Its bare levels are that slab's, and the work is measured against it."]}, "run_times": ["structure search with the learned potential PET-MAD and D3 (140 atoms): 324 s on 16 vCPUs (AMD EPYC).", "r²SCAN+rVV10 relaxation of a slab in our DFT code, 7 runs (44 to 140 atoms): 106 to 826 s each on 16 vCPUs (Intel Xeon).", "r²SCAN+rVV10 single point of a slab in our DFT code, 7 runs (44 to 140 atoms): 102 to 540 s each on 16 vCPUs (Intel Xeon)."]}